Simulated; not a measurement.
{"material": "amorphous Zn₆₅In₃₀Ga₅ oxide", "nominal_atomic_percent": {"Ga": 2.3, "In": 13.79, "O": 54.02, "Zn": 29.89}, "how_its_cells_were_made": "The learned potential PET-MAD-S 1.6 cooled 6 melts of about 99 atoms (starting temperature 2900 to 3200 K) at 63 to 71 K/ps, with its pressure corrected to DFT's, to 45% of their starting temperature, and then to 300 K in a few ps. VASP, in r²SCAN+rVV10 without spin, then relaxed each glass's atoms and volume at 0 K. Springs kept the hot anions from pairing. So fast a quench leaves more disorder than a real glass has, and the composition may really crystallise or unmix.", "cell": "Number 5 of 6. One cell's values scatter about the glass's.", "atoms_in_the_cell": {"Ga": 2, "In": 14, "O": 54, "Zn": 30}, "structure": {"method": "A learned potential's quench, last relaxed in r²SCAN+rVV10 by our DFT code.", "cubic_cell_side_angstrom": 10.766, "positions_angstrom": {"Ga": [[8.91, 0.92, 5.97], [1.58, 4.32, 7.95]], "In": [[7.15, 6.17, 7.9], [10.02, 7.84, 9.15], [10.65, 10.07, 3.73], [0.28, 10.1, 0.52], [6.26, 0.74, 7.55], [1.73, 4.91, 4.41], [4.26, 2.58, 4.68], [2.43, 7.17, 6.91], [5.25, 8.91, 2.54], [3.01, 10.49, 5.6], [3.13, 9.88, 8.71], [5.09, 5.72, 4.77], [8.84, 1.24, 10.01], [4.34, 3.26, 7.92]], "O": [[10.57, 4.61, 8.14], [0.71, 3.36, 3.23], [2.43, 1.47, 4.62], [5.57, 1.75, 3.32], [9.57, 4.93, 4.63], [6.2, 7.68, 0.69], [10.68, 1.61, 0.23], [0.25, 4.71, 0.53], [0.93, 8.42, 7.96], [2.12, 10.68, 10.32], [3.49, 5.74, 0.68], [9.83, 9.98, 9.52], [6.07, 6.92, 6.29], [3.16, 8.52, 2.04], [3.64, 8.02, 9.73], [5.25, 10.31, 9.01], [9.54, 9.76, 1.91], [10.12, 2.35, 6.19], [9.83, 10.12, 6.36], [3.18, 6.61, 5.02], [5.04, 3.98, 6.11], [8.93, 7.36, 7.28], [3.61, 8.91, 6.93], [6.79, 9.88, 6.24], [8.86, 6.59, 2.1], [1.09, 6.48, 3.04], [5.59, 6.98, 3.21], [8.54, 6.39, 9.7], [0.64, 6.45, 5.91], [9.4, 8.33, 4.43], [1.45, 9.17, 4.82], [9.33, 0.88, 4.03], [8.34, 1.16, 7.98], [2.81, 5.65, 8.2], [0.54, 7.87, 0.17], [6.62, 4.45, 3.98], [7.4, 1.13, 0.7], [4.86, 10.33, 0.98], [2.84, 2.29, 1.2], [7.21, 1.66, 5.69], [5.67, 2.26, 9.22], [1.33, 10.76, 2.3], [1.8, 0.4, 7.34], [8.5, 3.33, 9.7], [8.01, 4.52, 6.99], [5.63, 5.1, 8.93], [7.08, 9.78, 3.12], [3.59, 4.27, 3.51], [2.0, 3.79, 6.21], [2.48, 3.0, 8.88], [6.48, 4.61, 1.06], [8.67, 3.17, 2.51], [4.43, 1.35, 6.59], [4.62, 9.76, 4.45]], "Zn": [[2.49, 7.53, 0.51], [1.8, 1.83, 2.79], [6.27, 0.27, 4.46], [10.24, 6.65, 4.09], [0.04, 6.38, 1.39], [5.63, 0.91, 10.65], [5.36, 8.88, 10.3], [8.31, 8.37, 2.68], [6.66, 3.07, 2.42], [1.29, 1.99, 6.23], [7.58, 6.32, 0.61], [9.74, 5.51, 6.52], [10.33, 3.18, 1.48], [5.33, 8.63, 5.96], [7.02, 3.58, 5.64], [3.03, 10.5, 1.4], [9.81, 2.95, 4.21], [6.64, 3.77, 10.07], [9.08, 3.1, 7.77], [0.09, 8.38, 6.1], [8.26, 8.72, 6.05], [9.75, 4.78, 9.92], [4.11, 6.09, 9.58], [5.18, 6.05, 1.6], [8.23, 5.06, 3.16], [8.19, 0.5, 2.35], [0.16, 10.41, 7.96], [3.11, 4.1, 1.56], [2.43, 7.84, 3.66], [1.81, 1.95, 10.35]]}}, "density": {"method": "The volume that VASP's r²SCAN+rVV10 gave after the learned potential's quench.", "known_error": "It was 4% from the measured density (root mean square) in 45 oxide glasses and dense films.", "g_per_cm3": 6.08}, "thermal_conductivity": {"method": "Calculated by the harmonic theory of Allen and Feldman, in r²SCAN+rVV10 without spin, by our plane-wave PAW DFT code. That relaxed the cell's atoms again at its volume, to 0.003 eV/Å, and found its force constants by perturbation theory, at 500 eV and Γ. They were interpolated to 4×4×4 wavevectors, with the long-ranged forces of the Born charges. A mode's diffusivity sums its couplings to the others by the heat flux, and we gave that sum's delta function a Gaussian's standard deviation of 0.93 meV, which is four spacings of the lower half of the modes. The modes have Bose–Einstein statistics, and the structure is frozen at every temperature. Anharmonicity, the long free paths of sound waves, any electrons' heat and a film's interfaces are left out.", "known_error": "It usually reads low, and it failed its check on films. For about 55 bulk oxide glasses at room temperature, it gave a median 0.8 of the measured value, and 0.65 to 1.1 for eight in ten. About a quarter of those were measured as diffusivities, which we multiplied by our own heat capacities. For 19 oxide and nitride films the median was 0.8 too, but that range was 0.5 to 1.6, and it predicted the changes between one laboratory's films no better than assuming none. In–Zn and In–Ga–Zn oxides read 0.45 to 0.75, and no oxide of Hf or Zr could be checked. Other temperatures are nearly unchecked, and the cold values can be much lower still, as Si₃N₄'s was at 100 K.", "cautions": ["Some of these results are doubtful; see the notes after them."], "at_300_k_w_per_m_k": 0.809, "along_x_y_and_z_at_300_k_w_per_m_k": [0.766, 0.827, 0.833], "by_temperature_w_per_m_k": {"100 K": 0.481, "150 K": 0.618, "200 K": 0.708, "250 K": 0.768, "300 K": 0.809, "400 K": 0.857, "500 K": 0.883, "600 K": 0.898}, "notes_on_the_results": {"cautions": ["In this cell, the Bragg reflections are near or over our limit for a glass, so there may be some crystalline order."]}}, "dielectric_response": {"method": "Perturbation theory in r²SCAN+rVV10 by our DFT code, on a shifted 2×2×2 mesh, with the ions' part from the harmonic modes at Γ. One soft mode can dominate that part in a cell.", "known_error": "These weren't themselves checked against measurements. In 356 oxide cells both constants were a median 2% above those of a method in VASP, whose static constant erred by about 25% against measured oxides. That one was 1.6 to 1.8 times too high for five of nine films with much La or Zr, and only 0.4 to 0.6 of the four highest measured constants, those of Nb₂O₅, SrTa₂O₆, LaLuO₃ and a bismuth borate.", "electronic_dielectric_constant": 4.45, "static_dielectric_constant": 14.5, "mean_born_charges_e": {"Ga": 2.87, "In": 3.23, "O": -2.11, "Zn": 2.1}}, "run_times": ["r²SCAN+rVV10 relaxation, perturbation theory with a field and Allen–Feldman sums in our DFT code (100 atoms): 642 s on 16 vCPUs (AMD EPYC)."]}